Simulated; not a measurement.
{"formula": "Ni2Pd6Pt", "space_group": "C2/m", "property": "band gap", "method": {"name": "HSE06, without phonons or spin–orbit coupling", "program": "dft", "known_error": "In our tests HSE06 closed several narrow gaps, of up to 0.3 eV, and an optical one of 0.75 eV. A zero can also be false where the real crystal has a lower symmetry."}, "notes": ["The remaining notes are on the crystal's structure and ground state.", "r²SCAN can give a metal moments that are too large, or that the real one lacks, and can choose the wrong order."], "structure": {"cell": {"a": 8.678, "b": 3.886, "c": 8.079, "beta": 110.29}, "sites": [["Ni", "4i", 0.3406, 0, 0.4434], ["Pd", "4i", 0.0178, 0, 0.3452], ["Pd", "4i", 0.3176, 0, 0.758], ["Pd", "4i", 0.3391, 0, 0.1178], ["Pt", "2a", 0, 0, 0]], "relaxed_in": "r²SCAN", "starting_structure": "a calculated one from the Alexandria database"}, "values": {"band_gap_eV": 0.0}, "ground_state": {"method": "r²SCAN", "program": "dft", "energy_above_hull_meV_per_atom": 31, "band_gap_eV": 0.0, "band_gap_with_spin_orbit_eV": 0.0, "magnetic_order": "ferromagnetic"}, "notes_on_the_results": {"notes": ["Neither spin has a gap at the Fermi level in HSE06."]}, "run_times": {"this_property": ["HSE06 single point with band energies (9 atoms, 144 k-points, bands at 13 k-points, spin-polarised): 85 s on 16 vCPUs (AMD EPYC).", "HSE06 single point (9 atoms, 144 k-points, spin-polarised): 79 s on 16 vCPUs (AMD EPYC).", "Together these used 44 vCPU-minutes."]}}